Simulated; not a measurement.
{"formula": "Cd", "space_group": "P6_3/mmc", "property": "sound speeds, the Debye temperature, and rough estimates of the thermal conductivity", "method": {"name": "Christoffel's equation for sound, starting from the crystal as relaxed in r²SCAN", "program": "VASP 6.6.1", "run_in": "r²SCAN", "by_quantity": ["Debye temperature, longitudinal speed of sound, transverse speed of sound: r²SCAN, from the elastic constants"], "in_general": "The elastic constants, from strained cells in the ground state's own method, give the speeds and the Debye temperature. Cahill's model gives the conductivity of a glass, and Slack's formula a rough one for the crystal, with no scattering calculated and the anharmonicity guessed from Poisson's ratio. In our test on 51 measured crystals, with r²SCAN's elastic constants, Slack's was typically off by a factor of 2.6, either way. The ground state's own program gives the stresses. Our own scripts fit the elastic constants to them, and apply the published formulas."}, "structure": {"cell": {"a": 2.963, "c": 5.778}, "sites": [["Cd", "2c", "1/3", "2/3", 0.25]], "relaxed_in": "r²SCAN", "starting_structure": "a measured one from the Crystallography Open Database"}, "values": {"longitudinal_sound_speed_of_a_polycrystal_in_km/s": 3.08, "shear_sound_speed_of_a_polycrystal_in_km/s": 1.65, "Debye_mean_of_the_sound_speeds_in_km/s": 1.76, "highest_sound_speed_in_any_direction_in_km/s": 3.85, "lowest_sound_speed_in_any_direction_in_km/s": 1.38, "acoustic_impedance_of_a_polycrystal_in_MRayl": 26.2, "Debye_temperature_from_the_elastic_constants_in_K": 187, "least_lattice_thermal_conductivity_at_300_K_by_Cahill's_model_in_W/(m_K)": 0.44, "lattice_thermal_conductivity_at_300_K_by_Slack's_formula_in_W/(m_K)": null}, "notes_on_the_results": {"notes": ["Sound, from the elastic constants by VASP's r²SCAN: in a polycrystal 3.08 km/s lengthwise and 1.65 in shear, from a bulk modulus of 49.6 GPa, a shear modulus of 23.2 GPa and a density of 8.50 g/cm³. Its acoustic impedance is 26.2 MRayl.", "The three waves' speeds in km/s are 3.85, 2.13 and 1.38 along a; 2.22, 1.38 and 1.38 along c. Over all directions they range from 1.38 to 3.85.", "Debye temperature: 187 K, from a mean speed of 1.76 km/s, which is over the single crystal's directions and weights the slowest waves most.", "Cahill's model gives 0.44 W/(m K) at 300 K for the conductivity that its lattice would have as a glass, which is roughly the least that it could have.", "In r²SCAN it is a metal, whose electrons carry and scatter heat, so Slack's estimate is left out."]}, "run_times": {"this_calculation": ["The learned potential PET-OMat, finite-difference Hessian to precondition DFT's relaxation, 4 runs (2 atoms): 1 to 7 s each on 4 vCPUs (Intel Xeon), summing to 16 s.", "VASP, r²SCAN relaxation in a fixed cell for the elastic constants, 2 runs (2 atoms, 10,206 k-points, 1 step): 54 s each on 16 vCPUs (AMD EPYC).", "VASP, r²SCAN relaxation in a fixed cell for the elastic constants, 2 runs (2 atoms, 10,206 k-points, 3 steps): 9.3 to 12 min each on 32 vCPUs.", "Together these used 12 vCPU-hours."]}}